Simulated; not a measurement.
{"formula": "Na4BiIn3S8", "space_group": "R-3m", "property": "lattice thermal conductivity", "of": {"temperature_K": 300}, "method": {"name": "the phonons' Boltzmann equation with three-phonon, four-phonon and isotope scattering, and wave-like tunnelling between branches, on forces from r²SCAN", "program": "The DFT code, phono3py 4.13 and FourPhonon 1.3, with our own scripts for the force constants", "known_error": "In our test of r²SCAN near 300 K on 7 crystals with such strongly damped phonons, it was typically a factor of 1.4 from the measured value, and mostly too low."}, "notes": ["The crystal is taken as perfectly ordered, and any mixing of its elements on one kind of site, as in a solid solution, would usually lower the conductivity, and greatly if their masses differ widely.", "The conductivity is a mean over directions, for the perfect lattice as it is at 0 K, whether or not that survives to this temperature.", "The force constants were fitted to the forces in 84 randomly displaced supercells, with Born charges found by perturbation theory with r²SCAN.", "The strongest bonds set the cubic forces' share, which says little of a loosely held atom.", "The carriers' medians are weighted by the heat that each mode carries, and that of the free path needn't be the product of the other two. These medians follow whichever modes still carry the heat, so more scattering can raise them.", "Branches are counted from the lowest at each wavevector.", "The phonons' mesh has 441 wavevectors, and a listed mode's share of the heat is that of all its equivalent wavevectors together. The modes nearest Γ also stand for the longer waves that the mesh misses, so their shares, and those of the lowest frequencies, depend on the mesh.", "Tunnelling between branches is in the conductivity, and is left out of the shares of the heat and of the medians.", "This cell is nearly made up of copies of a smaller one, whose branches it folds together, so tunnelling's share isn't settled. In our test, on structures that a learned potential relaxed and with its forces, practically pure MgO, Si and AlN in cells of 16 to 64 atoms got 11 to 25% less conductivity than in their own cells, and up to 22% of it counted as tunnelling, against under 1%.", "An element's sites are numbered in the order in which the structure lists them.", "Wavevectors q are in the reciprocal axes of the conventional cell.", "The vibrations are calculated without spin–orbit coupling, which can shift them with such heavy atoms."], "caution": "Some of these results are doubtful; see the notes after them.", "values": {"conductivity_W_per_m_K": 1.7, "conductivity_by_axis_W_per_m_K": {"a": 1.9, "b": 1.9, "c": 1.1}, "isotopically_pure_conductivity_W_per_m_K": 1.7, "conductivity_in_100_nm_grains_W_per_m_K": 1.3, "conductivity_by_axis_within_one_100_nm_grain_W_per_m_K": {"a": 1.6, "b": 1.6, "c": 0.79}, "frequency_below_which_heat_is_carried_in_100_nm_grains_cm-1": {"50%": 51, "90%": 168}, "percent_of_heat_by_the_lowest_three_branches_in_100_nm_grains": 63, "lattice_thermal_diffusivity_mm2_per_s": 0.92, "isochoric_heat_capacity_MJ_per_m3_K": 1.79, "heat_carriers": {"median_free_path_nm": 17, "median_speed_km_per_s": 2.3, "median_lifetime_ps": 6.7, "percent_of_heat_capacity_that_carries_half_the_heat": 0.64}, "frequency_below_which_heat_is_carried_cm-1": {"50%": 41, "90%": 140}, "percent_of_heat_by_frequency_cm-1": {"0 to 20": 7, "20 to 40": 41, "40 to 60": 22, "60 to 80": 9, "80 to 100": 6, "100 to 120": 3, "120 to 140": 3, "140 to 160": 2, "160 to 180": 2, "180 to 200": 2, "over 200": 5}, "percent_of_heat_by_branch": {"1": 22, "2": 25, "3": 24, "4": 4, "5": 1, "6": 1, "7 to 48": 23}, "modes_that_carry_the_most_heat": [{"branch": 3, "at": "q = (1/7, 0, 0)", "equivalent_wavevectors": 6, "frequency_cm-1": 35, "speed_km_per_s": 4.7, "lifetime_ps": 14, "percent_of_heat": 7.3}, {"branch": 2, "at": "q = (0, 1/7, 1/3)", "equivalent_wavevectors": 6, "frequency_cm-1": 23, "speed_km_per_s": 2.4, "lifetime_ps": 61, "percent_of_heat": 6.9}, {"branch": 3, "at": "q = (0, 0, 1/3)", "equivalent_wavevectors": 2, "frequency_cm-1": 23, "speed_km_per_s": 4.0, "lifetime_ps": 49, "percent_of_heat": 5.1}, {"branch": 1, "at": "q = (0, 1/7, 1/3)", "equivalent_wavevectors": 6, "frequency_cm-1": 22, "speed_km_per_s": 2.3, "lifetime_ps": 44, "percent_of_heat": 4.7}, {"branch": 2, "at": "q = (1/7, 0, 0)", "equivalent_wavevectors": 6, "frequency_cm-1": 20, "speed_km_per_s": 2.7, "lifetime_ps": 22, "percent_of_heat": 3.9}, {"branch": 3, "at": "q = (1/7, 0, 1/3)", "equivalent_wavevectors": 6, "frequency_cm-1": 39, "speed_km_per_s": 4.2, "lifetime_ps": 10, "percent_of_heat": 3.6}, {"branch": 1, "at": "q = (1/7, 0, 2/3)", "equivalent_wavevectors": 6, "frequency_cm-1": 33, "speed_km_per_s": 2.3, "lifetime_ps": 29, "percent_of_heat": 2.4}, {"branch": 1, "at": "q = (1/7, 0, 1/3)", "equivalent_wavevectors": 6, "frequency_cm-1": 24, "speed_km_per_s": 2.5, "lifetime_ps": 16, "percent_of_heat": 2.1}], "heat_capacity_weighted_anharmonic_linewidth_percent_of_frequency": 4.6, "cubic_forces_at_classical_thermal_displacements_percent_of_harmonic": 21, "four_phonon_percent_of_heat_carrying_phonons_scattering": 7, "tunnelling_percent_of_conductivity": null}, "structure": {"cell": {"a": 7.765, "c": 20.01}, "sites": [["Na", "3a", 0, 0, 0], ["Na", "9e", 0.5, 0, 0], ["Bi", "3b", 0, 0, 0.5], ["In", "9d", 0.5, 0, 0.5], ["S", "6c", 0, 0, 0.2393], ["S", "18h", 0.1595, 0.8405, 0.0912]], "relaxed_in": "r²SCAN", "starting_structure": "a calculated one from the Alexandria database"}, "ground_state": {"method": "r²SCAN", "program": "dft", "energy_above_hull_meV_per_atom": 15, "magnetic_order": "none"}, "notes_on_the_results": {"notes": ["The conductivity would be 6% higher without four-phonon scattering, and unchanged in the relaxation-time approximation.", "Our own correction for the longest sound waves, which phono3py's mesh samples poorly, gives 12% of the conductivity.", "The grains' walls are taken to scatter every phonon. The conductivity in grains includes 0.35 W/(m K) of tunnelling, which was calculated again with the walls' scattering added to the modes' widths. The values by axis within one grain include tunnelling.", "Tunnelling isn't calculated again for the mean values without four-phonon scattering and with one isotope of each element, but is held at 0.35 W/(m K).", "By the fitted force constants, the lowest optical mode at Γ is 63 cm⁻¹, moving the atoms mostly along c, with 63% of its kinetic energy on Bi and 26% on In; and the lowest mode of the waves that double the cell, at q = (0, 0, 3/2), is 41 cm⁻¹, moving the atoms mostly perpendicular to c, with 46% of its kinetic energy on In, 33% on Bi and 21% on S (15% on S2). A mode can be low because its atoms are heavy, so these shares needn't show which atom is held most loosely.", "At 300 K its phonons are strongly damped. Heat then also shifts their frequencies, which is left out, and can change the value by a third or more.", "A separate calculation of its harmonic spectrum, by frozen waves, found no imaginary mode at its own wavevectors.", "The remaining notes are on the crystal's structure and ground state.", "Spin–orbit coupling narrows the gap in r²SCAN little, if at all. In our tests on such compounds of Pb, Bi or Po, that gap was typically 20 to 30% narrower than HSE06's, which may itself be too wide."]}, "run_times": {"this_property": ["Drawing of randomly displaced supercells: 3 s on 4 vCPUs (AMD EPYC).", "r²SCAN single point, 88 runs: from 8 s (48 atoms, 6 k-points) to 53 s (80 atoms, 9 k-points) on 16 vCPUs (Intel Xeon), summing to 30 min.", "r²SCAN DFPT permittivity and Born charges with their ground state (16 atoms, 50 k-points, 5×5×5 k-mesh for the density and further k-points of its own for the field's response): 44 s on 16 vCPUs (Intel Xeon).", "phono3py and FourPhonon, phonon Boltzmann transport with three-phonon scattering and randomly sampled four-phonon processes, after a fit of force constants to given forces (16 atoms, 441 three-phonon q-points): 3.6 min on 16 vCPUs (AMD EPYC).", "Together these used 9.3 vCPU-hours."]}}